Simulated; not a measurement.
{"formula": "SnGe2Si", "space_group": "I-42d", "property": "electronic permittivity and Born charges", "method": {"name": "HSE06 perturbation theory, with the ions held, on the structure from r²SCAN", "program": "dft", "known_error": "In our tests of HSE06 on 19 crystals without moments, the electronic permittivity was typically 2% from the measured one, and at worst 35% too low."}, "notes": ["The indices and the reflectance, at normal incidence, hold well below the gap and above the vibrations, and the polarisability is by Clausius and Mossotti's relation. A single permittivity is a mean over directions, and the single index and the reflectance follow from the mean electronic permittivity. The principal indices are listed lowest first, and the birefringence is their spread.", "Tensors have x along a and y in the plane of a and b, and a Born tensor is that of the atom at its site's listed position, with a row for each direction of the field.", "The structure's stability wasn't tested in HSE06.", "The values leave out spin–orbit coupling."], "caution": "Some of these results are doubtful; see the notes after them.", "structure": {"cell": {"a": 5.837, "c": 11.575}, "sites": [["Sn", "4a", 0, 0, 0], ["Ge", "8d", 0.2837, 0.25, 0.125], ["Si", "4b", 0, 0, 0.5]], "relaxed_in": "r²SCAN", "starting_structure": "a calculated one from the Alexandria database"}, "values": {"electronic_permittivity": 15.1, "refractive_index": 3.88, "principal_refractive_indices": [3.857, 3.892, 3.892], "birefringence": 0.035, "reflectance_below_the_gap": 0.348, "electronic_polarisability_Å3_per_formula_unit": 19.4, "electronic_permittivity_tensor": [[15.1, 0, 0], [0, 15.1, 0], [0, 0, 14.9]], "born_charges_e": [{"site": "Sn", "mean": 0.94, "tensor": [[0.91, -0.24, 0], [0.24, 0.91, 0], [0, 0, 1.01]]}, {"site": "Ge", "mean": -0.51, "tensor": [[-0.52, 0, 0], [0, -0.48, 0.09], [0, 0.15, -0.54]]}, {"site": "Si", "mean": 0.08, "tensor": [[0.09, 0.27, 0], [-0.27, 0.09, 0], [0, 0, 0.08]]}]}, "ground_state": {"method": "r²SCAN", "program": "dft", "energy_above_hull_meV_per_atom": 38, "magnetic_order": "none"}, "notes_on_the_results": {"notes": ["Where the gap without exact exchange is narrow or closed, as it is here, HSE06's electronic permittivity can be far off.", "The remaining notes are on the crystal's structure and ground state.", "At its size, the gap in r²SCAN is typically 20 to 40% too narrow, by our tests, and can be under half the real one."]}, "run_times": {"this_property": ["HSE06 single point (8 atoms, 75 k-points): 19 s on 16 vCPUs (AMD EPYC).", "HSE06 DFPT permittivity and Born charges with their ground state (8 atoms, 75 k-points, 1,440-point non-uniform k-mesh for the field's response in a reduced basis, 2×2×2 k-mesh for the exact exchange in that response): 61 min on 32 vCPUs (Intel Xeon).", "Together these used 33 vCPU-hours."]}}